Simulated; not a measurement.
{"formula": "Ta6AlGe", "space_group": "Pm-3", "property": "electric field gradients and quadrupole couplings", "method": {"name": "r²SCAN", "program": "dft", "known_error": "In our tests on 74 crystals, 83 quadrupole couplings of various elements lay typically 10% from the measured ones, and within 25% four times in five, though small ones can be far off."}, "notes": ["The gradients are for atoms at rest. Vzz is the tensor's principal value of largest size. A coupling is the size of eQVzz/h, for the isotope's tabulated quadrupole moment Q (Stone, IAEA, INDC(NDS)-0833, 2021).", "Spin–orbit coupling is left out, which can move the gradients at and beside Ta. In our tests it moved some heavy elements' by next to nothing, and Bi's in Bi₂Se₃ by over half."], "values": {"sites": {"Ta": {"Vzz_1e21_V_per_m2": -15.0, "asymmetry": 0.78, "Vzz_axis": "along ⟨100⟩", "isotope": "181Ta", "quadrupole_coupling_size_MHz": 1151, "highest_NQR_line_MHz": 231}, "Al": {"Vzz_1e21_V_per_m2": 0.0}, "Ge": {"Vzz_1e21_V_per_m2": 0.0}}}, "structure": {"cell": {"a": 5.164}, "sites": [["Ta", "6f", 0.2489, 0, 0.5], ["Al", "1a", 0, 0, 0], ["Ge", "1b", 0.5, 0.5, 0.5]], "relaxed_in": "r²SCAN", "starting_structure": "a guess, made by putting other elements into another crystal's structure, and relaxing or resizing it with learned potentials"}, "ground_state": {"method": "r²SCAN", "program": "dft", "energy_above_hull_meV_per_atom": 99, "magnetic_order": "none"}, "notes_on_the_results": {"notes": ["By Löwdin's projections, Ta's d orbitals hold 4.13 electrons, and dxy + dx²−y² − (dxz + dyz)/2 − dz² is −0.02, with z along the axis of Vzz. These counts move charge from anions to cations, so they compare only between sites with like neighbours, and to about 0.03 electron. A positive imbalance makes Vzz more positive, but uneven p orbitals, which aren't counted, often outweigh it."]}, "run_times": {"this_property": ["r²SCAN single point with electric field gradients (8 atoms, 2,662 k-points): 6 s on 16 vCPUs (AMD EPYC).", "r²SCAN single point with electric field gradients (8 atoms, 1,372 k-points): 21 s on 4 vCPUs (Intel Xeon).", "r²SCAN single point (8 atoms, 686 k-points): 17 s on 4 vCPUs (Intel Xeon).", "Together these used 4.1 vCPU-minutes."]}}